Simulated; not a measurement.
{"material": "amorphous Ge₁₆Si₁₁P₆Se₆₇", "nominal_atomic_percent": {"Ge": 16.0, "P": 6.0, "Se": 67.0, "Si": 11.0}, "how_its_cells_were_made": "A learned potential (a NEP) cooled 6 melts of about 100 atoms (starting temperature 1200 K) at 0.7 K/ps, under 0.3 GPa, and another, PET-MAD, annealed them. VASP, in r²SCAN+rVV10 without spin, then relaxed each glass's atoms and volume at 0 K. The melts were cooled under a load, which was chosen to bring six trial glasses near their measured densities. So fast a quench leaves more disorder than a real glass has, and the composition may really crystallise or unmix.", "cell": "Number 5 of 6. One cell's values scatter about the glass's.", "atoms_in_the_cell": {"Ge": 16, "P": 6, "Se": 67, "Si": 11}, "structure": {"method": "A learned potential's quench, last relaxed in r²SCAN+rVV10 by our DFT code.", "cubic_cell_side_angstrom": 14.53, "positions_angstrom": {"Ge": [[3.37, 10.69, 2.75], [5.82, 3.7, 13.95], [2.89, 8.39, 5.6], [3.68, 7.25, 9.52], [8.82, 8.98, 2.21], [2.46, 4.99, 13.73], [7.61, 3.57, 4.93], [1.47, 0.95, 3.95], [0.97, 6.25, 7.03], [12.68, 6.43, 3.34], [5.94, 6.61, 6.36], [12.19, 11.59, 11.0], [14.13, 3.48, 9.12], [0.19, 3.94, 1.9], [5.63, 10.2, 0.94], [1.91, 1.23, 7.55]], "P": [[9.61, 5.61, 2.52], [11.51, 14.45, 12.1], [4.76, 14.4, 7.83], [3.5, 1.61, 13.55], [3.9, 1.11, 1.58], [2.24, 8.3, 13.07]], "Se": [[13.87, 8.42, 3.95], [4.84, 11.2, 13.44], [3.81, 0.51, 3.88], [14.12, 12.37, 12.13], [10.97, 12.68, 4.23], [2.66, 14.14, 12.88], [0.07, 13.59, 4.59], [5.19, 8.69, 5.51], [8.58, 6.23, 13.6], [11.72, 1.18, 2.85], [12.73, 6.57, 0.95], [2.19, 12.31, 1.44], [2.03, 5.37, 1.51], [5.42, 9.0, 9.47], [1.74, 2.89, 12.84], [9.41, 13.62, 0.64], [12.55, 4.09, 7.44], [10.57, 6.38, 4.44], [7.58, 14.19, 12.3], [8.81, 3.94, 6.93], [10.26, 4.96, 10.27], [5.79, 5.02, 4.57], [0.48, 9.33, 14.13], [10.59, 1.14, 10.43], [4.72, 5.77, 13.53], [7.71, 6.89, 2.53], [13.44, 3.76, 11.38], [5.05, 13.36, 9.89], [2.16, 9.66, 11.21], [2.03, 10.43, 4.68], [8.2, 3.91, 13.69], [8.6, 12.6, 8.97], [13.73, 4.41, 3.99], [12.18, 12.52, 8.79], [12.93, 9.33, 10.76], [8.86, 3.52, 2.93], [0.72, 1.64, 1.78], [2.13, 6.24, 4.93], [12.95, 4.32, 0.36], [13.11, 12.98, 1.1], [0.09, 1.16, 9.1], [4.01, 1.99, 8.33], [12.37, 9.48, 5.38], [5.2, 2.22, 12.18], [10.45, 0.62, 6.95], [5.18, 3.02, 1.67], [8.03, 7.35, 7.2], [4.55, 5.58, 7.92], [10.2, 11.28, 12.27], [8.68, 10.12, 4.28], [13.12, 6.35, 7.18], [7.83, 9.86, 0.24], [5.61, 11.44, 2.97], [1.8, 8.4, 7.77], [2.67, 13.54, 7.25], [11.84, 1.52, 13.7], [1.18, 2.53, 5.68], [8.87, 8.43, 10.61], [11.12, 9.48, 1.79], [5.5, 14.24, 0.77], [1.23, 6.4, 12.26], [7.31, 1.65, 9.13], [1.64, 4.6, 8.6], [6.87, 5.51, 10.28], [3.92, 8.65, 1.62], [12.31, 5.78, 11.15], [7.11, 1.27, 5.3]], "Si": [[0.11, 10.16, 12.05], [8.74, 6.26, 11.32], [7.17, 7.59, 9.32], [8.42, 1.7, 7.12], [7.23, 14.04, 10.03], [9.64, 13.41, 12.9], [11.47, 0.05, 0.89], [10.44, 13.97, 8.89], [10.91, 10.43, 3.87], [12.78, 13.7, 3.24], [3.83, 12.93, 14.48]]}}, "density": {"method": "The volume that VASP's r²SCAN+rVV10 gave after the learned potential's quench.", "known_error": "It was about 4% under the measured density in 32 chalcogenide glasses and films.", "g_per_cm3": 3.76}, "thermal_conductivity": {"method": "Calculated by the harmonic theory of Allen and Feldman, in r²SCAN+rVV10 without spin, by our plane-wave PAW DFT code. That relaxed the cell's atoms again at its volume, to 0.003 eV/Å, and found its force constants by perturbation theory, at 300 eV and Γ. They were interpolated to 4×4×4 wavevectors, with the long-ranged forces of the Born charges. A mode's diffusivity sums its couplings to the others by the heat flux, and we gave that sum's delta function a Gaussian's standard deviation of 0.45 meV, which is four spacings of the lower half of the modes. The modes have Bose–Einstein statistics, and the structure is frozen at every temperature. Anharmonicity, the long free paths of sound waves, any electrons' heat and a film's interfaces are left out.", "known_error": "It usually reads low, and it failed its check on changes. For about 35 chalcogenide glasses and films at room temperature, it gave a median of about 0.75 of the measured value, and 0.6 to 1.15 for eight in ten. Most bulk selenides read about 0.7, as did Ge₂Sb₂Te₅, the best-measured film, while one laboratory's films and two Te-rich glasses mostly read high. It followed the changes among bulk Ge–Ga–Se glasses, but among like tellurides it did worse than assuming none. Other temperatures are unchecked, and many such glasses soften or crystallise below 600 K.", "at_300_k_w_per_m_k": 0.138, "along_x_y_and_z_at_300_k_w_per_m_k": [0.155, 0.143, 0.116], "by_temperature_w_per_m_k": {"100 K": 0.122, "150 K": 0.131, "200 K": 0.135, "250 K": 0.137, "300 K": 0.138, "400 K": 0.139, "500 K": 0.14, "600 K": 0.14}}, "dielectric_response": {"method": "Perturbation theory in r²SCAN+rVV10 by our DFT code, on one shifted k-point, with the ions' part from the harmonic modes at Γ. One soft mode can dominate that part in a cell.", "known_error": "These weren't checked against measurements, and defect levels in a quenched cell's gap can inflate them. In 99 chalcogenide cells the electronic constant was a median 6% above that of a method in VASP, and the static one 9%.", "electronic_dielectric_constant": 5.48, "static_dielectric_constant": 7.04, "mean_born_charges_e": {"Ge": 2.26, "P": 1.28, "Se": -1.02, "Si": 2.24}}, "run_times": ["r²SCAN+rVV10 relaxation, perturbation theory with a field and Allen–Feldman sums in our DFT code (100 atoms): 880 s on 16 vCPUs (AMD EPYC)."]}